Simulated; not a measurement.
{"formula": "RhIrO4", "space_group": "I4_1md", "property": "relaxed structure and formation energy", "method": {"name": "r²SCAN", "program": "our DFT code", "known_error": "On oxides and halides in our tests, it missed measured formation enthalpies by 0.07 eV per atom and volumes by 1% on average. Its competing phases and elements may have used any of our builds. Put on one zero, their energies agreed within 0.13 meV per atom in nine of ten, but about one magnetic run in fifty ended in another state."}, "notes": ["A learned potential took the relaxation's first steps, and DFT finished it. No distortion of lower symmetry was looked for, except any that an order of spins or orbitals brings, so the crystal may be unstable against one.", "The values with spin–orbit coupling rest on a further run, with no atom moved. All the others leave it out. In our tests on six compounds, our DFT code and VASP differed by 0.01 eV per atom on average in the coupling's effect on the formation energy.", "The hull is built from a list of measured and predicted phases of these elements, in the same method. Most of those were relaxed by a learned potential and then loosely by DFT, which in a few left the potential's cell as it was.", "In our tests the cohesive energies of 22 transition metals missed by 0.4 eV per atom on average, and a compound carries its elements' errors in proportion.", "The states at the Fermi level are averaged over about 0.1 eV.", "A label such as O1 counts that element's sites, in the structure's order.", "The formation energy is relative to fcc Rh, fcc Ir and O₂ molecules."], "structure": {"cell": {"a": 6.35, "c": 6.245}, "sites": [["Rh", "4a", 0, 0, 0], ["Ir", "4a", 0, 0, 0.498], ["O", "8b", 0, 0.1911, 0.2505], ["O", "8b", 0, 0.1942, 0.7473]], "relaxed_in": "r²SCAN", "before_relaxation": {"source": "a calculated one from the Open Quantum Materials Database", "space_group": "I4_1md", "cell": {"a": 6.387, "c": 6.289}, "sites": [["Rh", "4a", 0, 0, 0], ["Ir", "4a", 0, 0, 0.4984], ["O", "8b", 0, 0.1912, 0.2511], ["O", "8b", 0, 0.1942, 0.7471]]}}, "values": {"formation_energy_eV_per_atom": -0.975, "energy_above_hull_meV_per_atom": 6, "cohesive_energy_eV_per_atom": 4.96, "band_gap_eV": 0.0, "states_at_fermi_level_per_eV_per_atom": 0.54, "unenhanced_sommerfeld_coefficient_mJ_per_K2_per_mol_of_atoms": 1.27, "density_g_per_cm3": 9.47, "volume_Å3_per_atom": 10.49, "magnetic_order": "none", "formation_energy_with_spin_orbit_eV_per_atom": -0.995, "band_gap_with_spin_orbit_eV": 0.0, "states_at_fermi_level_with_spin_orbit_per_eV_per_atom": 0.53, "dimensions_of_bonding": 3, "is_polar": true, "nearest_neighbours_Å": {"Ir–O": 1.94, "Rh–O": 1.96}, "neighbours": {"Rh": "6 O (2 at 1.96, 2 at 1.98 and 2 at 2.00 Å) [RhO₆ octahedron, angles 76 to 104°]", "Ir": "6 O (2 at 1.94, 2 at 1.97 and 2 at 1.99 Å) [IrO₆ octahedron, angles 76 to 103°]", "O1": "2 Rh at 1.96 and 1.98 Å and 1 Ir at 1.97 Å", "O2": "2 Ir at 1.94 and 1.99 Å and 1 Rh at 2.00 Å"}, "shortest_distances_of_other_pairs_Å": {"Rh–Ir": 3.11, "Rh–Rh": 3.54, "Ir–Ir": 3.54}, "lowest_mixture_of_other_formulas": [{"formula": "Rh2IrO6", "space_group": "P4_2/mnm", "share_of_atoms": 0.75, "formation_energy_eV_per_atom": -0.979, "structure_is_by_analogy": true}, {"formula": "IrO2", "space_group": "P4_2/mnm", "share_of_atoms": 0.25, "formation_energy_eV_per_atom": -0.949, "structure_is_from": "the Materials Project"}], "energy_above_that_mixture_meV_per_atom": -3}, "notes_on_the_results": {"notes": ["Through its 6 O, Rh shares edges with 2 Ir, and corners with 4 Rh (Rh–O–Rh 128°) and 4 Ir. Through its 6 O, Ir shares edges with 2 Rh, and corners with 4 Rh and 4 Ir (Ir–O–Ir 128°).", "The crystal lies 6 meV per atom above another structure of this formula, one from OQMD in space group Cmmm. That structure has a formation energy of −0.981 eV per atom and 10.5 Å³ per atom, and is listed with 6 atoms in its primitive cell. On its own mesh of k-points, that structure's gap is zero in r²SCAN (a full calculation may find another magnetic order, and a gap that differs by about 1 eV).", "No lower state came from starting with parallel or opposed spins. The first, coarse run had moments, which died in the relaxation."]}, "run_times": {"relaxation_and_ground_state": ["The learned potential PET-MAD, first guess at the structure, which DFT may not use (12 atoms): 11 s on 4 vCPUs (Intel Xeon).", "Our DFT code, r²SCAN single point, 10 runs (12 atoms): from 11 s (6×6×6 k-mesh, light settings) to 32 s (6×6×6 k-mesh, spin-polarised, light settings) on 4 vCPUs (AMD EPYC), summing to 3.5 min.", "Our DFT code, r²SCAN single point, 6 runs (24 atoms, 108 k-points, spin-polarised, light settings): 18 to 47 s each on 16 vCPUs (AMD EPYC), summing to 3.0 min.", "Our DFT code, r²SCAN relaxation, 2 runs (12 atoms, 7×7×7 k-mesh, spin-polarised, 5 steps): 24 to 27 s each on 16 vCPUs (AMD EPYC).", "Our DFT code, r²SCAN single point with band energies (12 atoms, 7×7×7 k-mesh, bands at 163 k-points): 12 s on 16 vCPUs (AMD EPYC).", "Our DFT code, r²SCAN single point with density of states (12 atoms, 192 k-points, 1,536-point k-mesh for the density of states): 11 s on 16 vCPUs (AMD EPYC).", "Our DFT code, r²SCAN+SOC single point with density of states (12 atoms, 192 k-points, 1,536-point k-mesh for the density of states): 28 s on 16 vCPUs (AMD EPYC).", "Together these used 90 vCPU-minutes."]}}